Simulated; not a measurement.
{"formula": "ZnWO4", "space_group": "P2/c", "property": "the optical frequencies, with the atoms that move in each", "method": {"name": "lattice dynamics at Γ, starting from the crystal as relaxed in RPBE", "program": "our DFT code", "run_in": "RPBE", "as_run": ["Our DFT code calculated the vibrations at Γ by perturbation theory in RPBE, for the relaxed crystal."], "in_general": "The harmonic frequencies at the zone centre of the primitive cell are calculated in the ground state's own method and magnetic order, for a metal or an insulator. They leave out the longitudinal shift, anharmonicity and the rest of the zone, so they can't show that a crystal is stable. Against 15 or more crystals' measurements, r²SCAN's and HSE06's highest frequency was typically 2 or 3% off, more if soft. Our DFT code gives the force constants, or VASP the forces on displaced atoms, from which our own scripts take them. The scripts impose the crystal's symmetry and the acoustic sum rule, and find the modes."}, "notes": ["Our DFT code calculated the vibrations at Γ by perturbation theory in RPBE, for the relaxed crystal."], "structure": {"cell": {"a": 4.92, "b": 7.512, "c": 4.86, "beta": 95.91}, "sites": [["Zn", "2e", 0, 0.2988, 0.25], ["W", "2f", 0.5, 0.653, 0.25], ["O", "4g", 0.2629, 0.2017, 0.5572], ["O", "4g", 0.2821, 0.421, 0.0351]], "relaxed_in": "RPBE", "starting_structure": "a measured one from the Crystallography Open Database"}, "values": {"lowest_optical_vibration_at_Γ_in_cm⁻¹": 43, "highest_vibration_at_Γ_without_the_longitudinal_shift_in_cm⁻¹": 868}, "notes_on_the_results": {"notes": ["Optical vibrations at Γ in cm⁻¹, each with the element that has the largest share of its kinetic energy: 43 (66% W), 99 (73% Zn), 99 (76% Zn), 115 (55% Zn), 133 (49% Zn), 140 (62% O), 147 (62% W), 171 (67% Zn), 177 (65% Zn), 208 (93% O), 210 (79% O), 220 (98% O), 269 (48% W), 269 (71% O), 301 (95% O), 325 (70% O), 347 (99% O), 354 (82% O), 373 (97% O), 387 (90% O), 408 (94% O), 408 (95% O), 440 (97% O), 467 (98% O), 468 (99% O), 549 (90% O), 662 (97% O), 677 (94% O), 680 (96% O), 778 (90% O), 779 (89% O), 860 (98% O), 868 (96% O). In a polar crystal these are the transverse frequencies.", "Each element's frequency in cm⁻¹, if one of its atoms moved in every primitive cell, all in step, with the other atoms held, as a root mean square over sites and directions: Zn 170, W 256 and O 497. The root mean square of all the frequencies at Γ, with the three acoustic ones as zero, is 425 cm⁻¹."]}, "run_times": {"this_calculation": ["Our DFT code, RPBE DFPT Γ-point phonons with their ground state (12 atoms, 60 k-points): 40 s on 16 vCPUs (Intel Xeon)."]}}